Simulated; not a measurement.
{"formula": "Y5Mo2O12", "space_group": "Pmn2_1", "property": "infrared spectrum", "method": {"name": "r²SCAN+U (U = 2.7 eV on Mo), from the harmonic vibrations at Γ and the Born charges, with those charges from Berry phases, and with the electronic permittivity in HSE06", "program": "dft", "known_error": "In our tests of r²SCAN on 200 measured infrared and Raman lines of 41 crystals, half of the frequencies were within 1.6% and nine in ten within 7%, soft ones worst, but no intensity was compared with a measurement; none of those tests was on a magnet."}, "notes": ["In our tests HSE06's electronic permittivity was 5% below the measured one in MnO, and 7 to 25% below PBEsol+U's in four oxides.", "By symmetry, the optical modes are 25A2, seen in Raman spectra alone; and 31A1 + 24B1 + 31B2, seen in both Raman and infrared spectra.", "Only a few kinds of bond are examined in naming a mode's motion, so it may also stretch others.", "The lines are at their harmonic, transverse frequencies. Stability away from Γ wasn't calculated. Intensities are areas, averaged over directions and for a mole of the formula as it's written. A relative one has the largest as 100, and is null where symmetry forbids the line. Brackets give the direction of the field that is absorbed. Only the main shares of the kinetic energy are given.", "The remaining notes are on the crystal's structure and ground state.", "The gap in r²SCAN+U may be too narrow, but a U on Mo or W can also open a gap in a crystal that is really a metal.", "r²SCAN+U can choose the wrong magnetic order, or give one to a crystal that really has none.", "With a U, an order of the d orbitals can distort a crystal far more than it really does."], "caution": "The crystal's structure or ground state is in some doubt; see the notes after the results.", "structure": {"cell": {"a": 11.67, "b": 7.472, "c": 5.772}, "sites": [["Y", "2a", 0, 0.1232, 0], ["Y", "4b", 0.1876, 0.3544, 0.4943], ["Y", "4b", 0.1947, 0.8887, 0.5014], ["Mo", "2a", 0, 0.621, 0.7604], ["Mo", "2a", 0, 0.6279, 0.209], ["O", "2a", 0, 0.4242, 0.9853], ["O", "2a", 0, 0.4377, 0.4829], ["O", "2a", 0, 0.8044, 0.4912], ["O", "2a", 0, 0.8278, 0.9914], ["O", "4b", 0.1531, 0.1207, 0.2496], ["O", "4b", 0.1565, 0.1249, 0.7465], ["O", "4b", 0.1591, 0.6253, 0.2508], ["O", "4b", 0.1685, 0.6265, 0.732]], "relaxed_in": "r²SCAN+U (U = 2.7 eV on Mo)", "starting_structure": "a calculated one from the Open Quantum Materials Database"}, "values": {"infrared_active_lines": 86, "strongest_line_cm-1": 299, "its_intensity_km_per_mol": 1870, "total_intensity_km_per_mol": 18079, "highest_polar_longitudinal_frequency_cm-1": 796, "lines": [{"frequency_cm-1": 74, "symmetry": "B2 (∥ b)", "relative_intensity": 0, "raman_active": true, "kinetic_energy": "Mo 73%, O 25%"}, {"frequency_cm-1": 91, "symmetry": "B1 (∥ a)", "relative_intensity": 0, "raman_active": true, "kinetic_energy": "Y 87%"}, {"frequency_cm-1": 92, "symmetry": "A1 (∥ c)", "relative_intensity": 0, "raman_active": true, "kinetic_energy": "Mo 47%, Y 39%"}, {"frequency_cm-1": 99, "symmetry": "A1 (∥ c)", "relative_intensity": 0, "raman_active": true, "kinetic_energy": "Mo 47%, Y 37%, O 16%"}, {"frequency_cm-1": 100, "symmetry": "A2", "relative_intensity": null, "raman_active": true, "kinetic_energy": "Y 82%"}, {"frequency_cm-1": 112, "symmetry": "A2", "relative_intensity": null, "raman_active": true, "kinetic_energy": "Y 73%"}, {"frequency_cm-1": 117, "symmetry": "B2 (∥ b)", "relative_intensity": 0, "raman_active": true, "kinetic_energy": "Y 95%"}, {"frequency_cm-1": 131, "symmetry": "B2 (∥ b)", "relative_intensity": 3, "raman_active": true, "kinetic_energy": "Y 68%, Mo 24%"}, {"frequency_cm-1": 131, "symmetry": "B1 (∥ a)", "relative_intensity": 3, "raman_active": true, "kinetic_energy": "Y 59%, O 26%, Mo 16%"}, {"frequency_cm-1": 140, "symmetry": "B1 (∥ a)", "relative_intensity": 0, "raman_active": true, "kinetic_energy": "Y 80%"}, {"frequency_cm-1": 144, "symmetry": "A1 (∥ c)", "relative_intensity": 0, "raman_active": true, "kinetic_energy": "Y 86%"}, {"frequency_cm-1": 151, "symmetry": "A2", "relative_intensity": null, "raman_active": true, "kinetic_energy": "O 36%, Mo 35%, Y 29%"}, {"frequency_cm-1": 151, "symmetry": "A1 (∥ c)", "relative_intensity": 0, "raman_active": true, "kinetic_energy": "Y 82%"}, {"frequency_cm-1": 155, "symmetry": "B2 (∥ b)", "relative_intensity": 0, "raman_active": true, "kinetic_energy": "Y 83%"}, {"frequency_cm-1": 161, "symmetry": "A2", "relative_intensity": null, "raman_active": true, "kinetic_energy": "Y 93%"}, {"frequency_cm-1": 161, "symmetry": "A1 (∥ c)", "relative_intensity": 9, "raman_active": true, "kinetic_energy": "Y 71%, Mo 21%"}, {"frequency_cm-1": 165, "symmetry": "A2", "relative_intensity": null, "raman_active": true, "kinetic_energy": "Y 96%"}, {"frequency_cm-1": 170, "symmetry": "B1 (∥ a)", "relative_intensity": 2, "raman_active": true, "kinetic_energy": "Y 53%, O 46%"}, {"frequency_cm-1": 171, "symmetry": "A2", "relative_intensity": null, "raman_active": true, "kinetic_energy": "Y 91%"}, {"frequency_cm-1": 175, "symmetry": "B1 (∥ a)", "relative_intensity": 4, "raman_active": true, "kinetic_energy": "Y 67%, O 30%"}, {"frequency_cm-1": 177, "symmetry": "B2 (∥ b)", "relative_intensity": 0, "raman_active": true, "kinetic_energy": "Y 79%"}, {"frequency_cm-1": 179, "symmetry": "A1 (∥ c)", "relative_intensity": 0, "raman_active": true, "kinetic_energy": "Y 86%"}, {"frequency_cm-1": 182, "symmetry": "A2", "relative_intensity": null, "raman_active": true, "kinetic_energy": "Y 82%, O 18%"}, {"frequency_cm-1": 184, "symmetry": "B2 (∥ b)", "relative_intensity": 0, "raman_active": true, "kinetic_energy": "Mo 75%, O 17%"}, {"frequency_cm-1": 189, "symmetry": "A2", "relative_intensity": null, "raman_active": true, "kinetic_energy": "O 75%, Y 25%"}, {"frequency_cm-1": 191, "symmetry": "B2 (∥ b)", "relative_intensity": 0, "raman_active": true, "kinetic_energy": "Y 94%"}, {"frequency_cm-1": 191, "symmetry": "A1 (∥ c)", "relative_intensity": 0, "raman_active": true, "kinetic_energy": "Y 57%, Mo 27%, O 16%"}, {"frequency_cm-1": 196, "symmetry": "A1 (∥ c)", "relative_intensity": 0, "raman_active": true, "kinetic_energy": "Y 43%, Mo 35%, O 21%"}, {"frequency_cm-1": 198, "symmetry": "B1 (∥ a)", "relative_intensity": 0, "raman_active": true, "kinetic_energy": "Mo 42%, Y 42%, O 16%"}, {"frequency_cm-1": 206, "symmetry": "B1 (∥ a)", "relative_intensity": 19, "raman_active": true, "kinetic_energy": "O 63%, Y 35%"}, {"frequency_cm-1": 218, "symmetry": "A1 (∥ c)", "relative_intensity": 0, "raman_active": true, "kinetic_energy": "Y 51%, O 33%, Mo 16%"}, {"frequency_cm-1": 220, "symmetry": "A2", "relative_intensity": null, "raman_active": true, "kinetic_energy": "Mo 64%, O 31%"}, {"frequency_cm-1": 221, "symmetry": "B2 (∥ b)", "relative_intensity": 18, "raman_active": true, "kinetic_energy": "Y 46%, O 28%, Mo 26%"}, {"frequency_cm-1": 229, "symmetry": "A1 (∥ c)", "relative_intensity": 12, "raman_active": true, "kinetic_energy": "O 47%, Y 38%"}, {"frequency_cm-1": 245, "symmetry": "B2 (∥ b)", "relative_intensity": 2, "raman_active": true, "kinetic_energy": "O 61%, Y 24%"}, {"frequency_cm-1": 246, "symmetry": "B1 (∥ a)", "relative_intensity": 24, "raman_active": true, "kinetic_energy": "Y 69%, O 25%"}, {"frequency_cm-1": 254, "symmetry": "B1 (∥ a)", "relative_intensity": 13, "raman_active": true, "kinetic_energy": "Y 59%, O 34%"}, {"frequency_cm-1": 254, "symmetry": "B2 (∥ b)", "relative_intensity": 24, "raman_active": true, "kinetic_energy": "Y 63%, Mo 23%"}, {"frequency_cm-1": 255, "symmetry": "A1 (∥ c)", "relative_intensity": 3, "raman_active": true, "kinetic_energy": "Y 50%, Mo 28%, O 22%"}, {"frequency_cm-1": 259, "symmetry": "B2 (∥ b)", "relative_intensity": 2, "raman_active": true, "kinetic_energy": "Y 49%, O 32%, Mo 19%"}, {"frequency_cm-1": 267, "symmetry": "B2 (∥ b)", "relative_intensity": 23, "raman_active": true, "kinetic_energy": "Y 56%, O 38%"}, {"frequency_cm-1": 269, "symmetry": "A2", "relative_intensity": null, "raman_active": true, "kinetic_energy": "O 59%, Y 36%"}, {"frequency_cm-1": 274, "symmetry": "B2 (∥ b)", "relative_intensity": 0, "raman_active": true, "kinetic_energy": "O 54%, Y 27%, Mo 19%"}, {"frequency_cm-1": 275, "symmetry": "A1 (∥ c)", "relative_intensity": 0, "raman_active": true, "kinetic_energy": "Y 58%, Mo 26%, O 16%"}, {"frequency_cm-1": 281, "symmetry": "A2", "relative_intensity": null, "raman_active": true, "kinetic_energy": "O 61%, Y 29%"}, {"frequency_cm-1": 288, "symmetry": "B1 (∥ a)", "relative_intensity": 0, "raman_active": true, "kinetic_energy": "O 77%"}, {"frequency_cm-1": 293, "symmetry": "A1 (∥ c)", "relative_intensity": 24, "raman_active": true, "kinetic_energy": "O 83%"}, {"frequency_cm-1": 299, "symmetry": "A1 (∥ c)", "relative_intensity": 100, "raman_active": true, "kinetic_energy": "O 84%"}, {"frequency_cm-1": 299, "symmetry": "A2", "relative_intensity": null, "raman_active": true, "kinetic_energy": "O 67%, Y 17%, Mo 16%"}, {"frequency_cm-1": 300, "symmetry": "B2 (∥ b)", "relative_intensity": 60, "raman_active": true, "kinetic_energy": "O 73%, Mo 15%"}, {"frequency_cm-1": 304, "symmetry": "B1 (∥ a)", "relative_intensity": 0, "raman_active": true, "kinetic_energy": "O 83%"}, {"frequency_cm-1": 304, "symmetry": "A2", "relative_intensity": null, "raman_active": true, "kinetic_energy": "O 91%"}, {"frequency_cm-1": 313, "symmetry": "B1 (∥ a)", "relative_intensity": 0, "raman_active": true, "kinetic_energy": "O 75%"}, {"frequency_cm-1": 321, "symmetry": "B2 (∥ b)", "relative_intensity": 0, "raman_active": true, "kinetic_energy": "O 89%"}, {"frequency_cm-1": 322, "symmetry": "A2", "relative_intensity": null, "raman_active": true, "kinetic_energy": "O 81%"}, {"frequency_cm-1": 324, "symmetry": "B1 (∥ a)", "relative_intensity": 0, "raman_active": true, "kinetic_energy": "O 88%"}, {"frequency_cm-1": 331, "symmetry": "A1 (∥ c)", "relative_intensity": 72, "raman_active": true, "kinetic_energy": "O 89%"}, {"frequency_cm-1": 334, "symmetry": "A2", "relative_intensity": null, "raman_active": true, "kinetic_energy": "O 89%"}, {"frequency_cm-1": 338, "symmetry": "A1 (∥ c)", "relative_intensity": 19, "raman_active": true, "kinetic_energy": "O 97%"}, {"frequency_cm-1": 344, "symmetry": "A2", "relative_intensity": null, "raman_active": true, "kinetic_energy": "O 96%"}, {"frequency_cm-1": 344, "symmetry": "B1 (∥ a)", "relative_intensity": 0, "raman_active": true, "kinetic_energy": "O 77%"}, {"frequency_cm-1": 352, "symmetry": "B1 (∥ a)", "relative_intensity": 63, "raman_active": true, "kinetic_energy": "O 72%, Y 24%"}, {"frequency_cm-1": 354, "symmetry": "A1 (∥ c)", "relative_intensity": 0, "raman_active": true, "kinetic_energy": "O 91%"}, {"frequency_cm-1": 362, "symmetry": "A2", "relative_intensity": null, "raman_active": true, "kinetic_energy": "O 97%"}, {"frequency_cm-1": 370, "symmetry": "B2 (∥ b)", "relative_intensity": 0, "raman_active": true, "kinetic_energy": "O 99%"}, {"frequency_cm-1": 371, "symmetry": "A2", "relative_intensity": null, "raman_active": true, "kinetic_energy": "O 98%"}, {"frequency_cm-1": 379, "symmetry": "B1 (∥ a)", "relative_intensity": 21, "raman_active": true, "kinetic_energy": "O 96%"}, {"frequency_cm-1": 379, "symmetry": "A1 (∥ c)", "relative_intensity": 0, "raman_active": true, "kinetic_energy": "O 92%"}, {"frequency_cm-1": 386, "symmetry": "B2 (∥ b)", "relative_intensity": 33, "raman_active": true, "kinetic_energy": "O 89%"}, {"frequency_cm-1": 391, "symmetry": "B1 (∥ a)", "relative_intensity": 63, "raman_active": true, "kinetic_energy": "O 92%"}, {"frequency_cm-1": 393, "symmetry": "B2 (∥ b)", "relative_intensity": 0, "raman_active": true, "kinetic_energy": "O 97%"}, {"frequency_cm-1": 398, "symmetry": "A1 (∥ c)", "relative_intensity": 14, "raman_active": true, "kinetic_energy": "O 87%", "motion": "stretches Mo–O"}, {"frequency_cm-1": 401, "symmetry": "B2 (∥ b)", "relative_intensity": 0, "raman_active": true, "kinetic_energy": "O 89%", "motion": "stretches Mo–O"}, {"frequency_cm-1": 405, "symmetry": "B1 (∥ a)", "relative_intensity": 3, "raman_active": true, "kinetic_energy": "O 99%"}, {"frequency_cm-1": 408, "symmetry": "A2", "relative_intensity": null, "raman_active": true, "kinetic_energy": "O 99%"}, {"frequency_cm-1": 417, "symmetry": "B1 (∥ a)", "relative_intensity": 19, "raman_active": true, "kinetic_energy": "O 96%"}, {"frequency_cm-1": 420, "symmetry": "A1 (∥ c)", "relative_intensity": 0, "raman_active": true, "kinetic_energy": "O 94%"}, {"frequency_cm-1": 438, "symmetry": "B2 (∥ b)", "relative_intensity": 8, "raman_active": true, "kinetic_energy": "O 95%"}, {"frequency_cm-1": 446, "symmetry": "A1 (∥ c)", "relative_intensity": 5, "raman_active": true, "kinetic_energy": "O 94%", "motion": "stretches Mo–O"}, {"frequency_cm-1": 447, "symmetry": "B2 (∥ b)", "relative_intensity": 0, "raman_active": true, "kinetic_energy": "O 92%", "motion": "stretches Mo–O"}, {"frequency_cm-1": 448, "symmetry": "A2", "relative_intensity": null, "raman_active": true, "kinetic_energy": "O 95%"}, {"frequency_cm-1": 451, "symmetry": "A1 (∥ c)", "relative_intensity": 2, "raman_active": true, "kinetic_energy": "O 96%", "motion": "stretches Mo–O"}, {"frequency_cm-1": 458, "symmetry": "B2 (∥ b)", "relative_intensity": 0, "raman_active": true, "kinetic_energy": "O 97%", "motion": "stretches Mo–O"}, {"frequency_cm-1": 464, "symmetry": "A1 (∥ c)", "relative_intensity": 0, "raman_active": true, "kinetic_energy": "O 94%", "motion": "stretches Mo–O"}, {"frequency_cm-1": 464, "symmetry": "B2 (∥ b)", "relative_intensity": 0, "raman_active": true, "kinetic_energy": "O 96%", "motion": "stretches Mo–O"}, {"frequency_cm-1": 474, "symmetry": "A1 (∥ c)", "relative_intensity": 34, "raman_active": true, "kinetic_energy": "O 96%", "motion": "stretches Mo–O"}, {"frequency_cm-1": 476, "symmetry": "A2", "relative_intensity": null, "raman_active": true, "kinetic_energy": "O 99%"}, {"frequency_cm-1": 482, "symmetry": "B2 (∥ b)", "relative_intensity": 0, "raman_active": true, "kinetic_energy": "O 94%", "motion": "stretches Mo–O"}, {"frequency_cm-1": 492, "symmetry": "B1 (∥ a)", "relative_intensity": 2, "raman_active": true, "kinetic_energy": "O 97%"}, {"frequency_cm-1": 494, "symmetry": "B2 (∥ b)", "relative_intensity": 2, "raman_active": true, "kinetic_energy": "O 92%", "motion": "stretches Mo–O"}, {"frequency_cm-1": 495, "symmetry": "A1 (∥ c)", "relative_intensity": 2, "raman_active": true, "kinetic_energy": "O 94%", "motion": "stretches Mo–O"}, {"frequency_cm-1": 509, "symmetry": "B1 (∥ a)", "relative_intensity": 71, "raman_active": true, "kinetic_energy": "O 93%"}, {"frequency_cm-1": 510, "symmetry": "A1 (∥ c)", "relative_intensity": 0, "raman_active": true, "kinetic_energy": "O 98%"}, {"frequency_cm-1": 515, "symmetry": "A1 (∥ c)", "relative_intensity": 0, "raman_active": true, "kinetic_energy": "O 98%"}, {"frequency_cm-1": 521, "symmetry": "B2 (∥ b)", "relative_intensity": 6, "raman_active": true, "kinetic_energy": "O 91%"}, {"frequency_cm-1": 526, "symmetry": "A2", "relative_intensity": null, "raman_active": true, "kinetic_energy": "O 94%"}, {"frequency_cm-1": 551, "symmetry": "A2", "relative_intensity": null, "raman_active": true, "kinetic_energy": "O 91%", "motion": "stretches Mo–O"}, {"frequency_cm-1": 558, "symmetry": "A2", "relative_intensity": null, "raman_active": true, "kinetic_energy": "O 96%"}, {"frequency_cm-1": 560, "symmetry": "B2 (∥ b)", "relative_intensity": 0, "raman_active": true, "kinetic_energy": "O 98%"}, {"frequency_cm-1": 565, "symmetry": "B1 (∥ a)", "relative_intensity": 25, "raman_active": true, "kinetic_energy": "O 93%"}, {"frequency_cm-1": 596, "symmetry": "B1 (∥ a)", "relative_intensity": 5, "raman_active": true, "kinetic_energy": "O 94%", "motion": "stretches Mo–O"}, {"frequency_cm-1": 637, "symmetry": "A1 (∥ c)", "relative_intensity": 9, "raman_active": true, "kinetic_energy": "O 99%", "motion": "stretches Mo–O"}, {"frequency_cm-1": 643, "symmetry": "B1 (∥ a)", "relative_intensity": 62, "raman_active": true, "kinetic_energy": "O 86%", "motion": "stretches Mo–O"}, {"frequency_cm-1": 668, "symmetry": "B2 (∥ b)", "relative_intensity": 0, "raman_active": true, "kinetic_energy": "O 98%", "motion": "stretches Mo–O"}, {"frequency_cm-1": 715, "symmetry": "B2 (∥ b)", "relative_intensity": 66, "raman_active": true, "kinetic_energy": "O 86%", "motion": "stretches Mo–O"}, {"frequency_cm-1": 717, "symmetry": "A1 (∥ c)", "relative_intensity": 0, "raman_active": true, "kinetic_energy": "O 87%", "motion": "stretches Mo–O"}, {"frequency_cm-1": 726, "symmetry": "A1 (∥ c)", "relative_intensity": 2, "raman_active": true, "kinetic_energy": "O 95%", "motion": "stretches Mo–O"}, {"frequency_cm-1": 730, "symmetry": "B2 (∥ b)", "relative_intensity": 5, "raman_active": true, "kinetic_energy": "O 95%", "motion": "stretches Mo–O"}, {"frequency_cm-1": 751, "symmetry": "A2", "relative_intensity": null, "raman_active": true, "kinetic_energy": "O 82%, Mo 17%", "motion": "stretches Mo–O"}, {"frequency_cm-1": 788, "symmetry": "A1 (∥ c)", "relative_intensity": 0, "raman_active": true, "kinetic_energy": "O 99%", "motion": "stretches Mo–O"}, {"frequency_cm-1": 790, "symmetry": "B2 (∥ b)", "relative_intensity": 0, "raman_active": true, "kinetic_energy": "O 99%", "motion": "stretches Mo–O"}]}, "ground_state": {"method": "r²SCAN+U", "program": "dft", "energy_above_hull_meV_per_atom": 0, "magnetic_order": "antiferromagnetic"}, "notes_on_the_results": {"notes": ["The Born charges, as means over directions and each element's atoms, are 3.90 for Y, 4.57 for Mo and −2.39 for O. A line's dipole needn't follow from the mean Born charges, since their principal values run from 3.01 to 4.87 for Y, from 2.33 to 6.31 for Mo and from −4.05 to −0.97 for O.", "The remaining notes are on the crystal's structure and ground state.", "The crystal's relaxation began in space group Pmmn with 38 atoms in the primitive cell, and didn't keep that symmetry.", "A U works against bonds between atoms of Mo or W, and favours moments in their place: in our tests with r²SCAN, it removed the pairs of MoO₂'s measured structure, and took the real La₂Mo₂O₇ from 9 to 67 meV per atom above the hull. Here such atoms have moments and lie near enough to bond, so those moments, the structure and any gap may be false."]}, "run_times": {"this_property": ["r²SCAN+U finite-difference Γ-point phonons with their ground state (38 atoms, 48 k-points, spin-polarised): 76 min on 16 vCPUs (AMD EPYC).", "r²SCAN+U single point with Berry-phase polarisation, 65 runs (38 atoms, 140 k-points, spin-polarised): 2.0 to 3.7 min each on 16 vCPUs (AMD EPYC), summing to 3.2 h.", "HSE06 single point, 2 runs (38 atoms, 16 k-points, spin-polarised): 21 to 25 min each on 16 vCPUs (AMD EPYC).", "HSE06 DFPT permittivity and Born charges with their ground state (38 atoms, 16 k-points, further k-points of its own for the field's response, spin-polarised): 18 min on 32 vCPUs (AMD EPYC).", "Together these used 93 vCPU-hours."]}}